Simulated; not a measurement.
{"formula": "Sr3Se2S", "space_group": "P-3m1", "property": "surface energy and band edges", "of": {"face": "(1 0 -1 0)", "termination": "Sr (out of SrSe), with Se (out of SrSe) at 1.26 Å and SrS at 2.52 Å beneath it as cut"}, "method": {"name": "r²SCAN+rVV10 on a slab, with HSE06 for the band edges that are marked so", "program": "dft", "known_error": "In our tests on ten faces, ionisation energies were on average 0.4 eV off in HSE06 and 0.8 in r²SCAN, and up to 1.1 and 1.7 too low (MgO), and seven faces' affinities 0.3 and 0.4 eV off on average, and up to 0.9 and 1.2; the surface energy is untested."}, "notes": ["The band edges are the crystal's own, and leave out the face's states in the gap.", "The cut isn't flat, but goes round some atoms.", "The cut breaks 8.6 Sr–S (3.04 Å) and 8.6 Sr–Se (3.11 Å) bonds per nm², for the two new faces together.", "The slab is bare and stoichiometric. A learned potential (PET-OMat) chose its cut and starting positions, from which r²SCAN+rVV10 relaxed it, with its middle held. A reconstruction may have been missed.", "The remaining notes are on the crystal's structure and ground state.", "The gap in r²SCAN+rVV10 is typically 20 to 30% too narrow, by our tests."], "caution": "Some of these results are doubtful; see the notes after them.", "structure": {"cell": {"a": 4.359, "c": 10.686}, "sites": [["Sr", "1a", 0, 0, 0], ["Sr", "2d", "1/3", "2/3", 0.3406], ["Se", "2d", "1/3", "2/3", 0.8297], ["S", "1b", 0, 0, 0.5]], "relaxed_in": "r²SCAN+rVV10", "starting_structure": "a calculated one from the Open Quantum Materials Database", "slab": {"atoms": 36, "thickness_A": 22.6, "surface_cell": {"a": 4.36, "b": 10.69, "gamma": 90.0}}}, "values": {"surface_energy_J_per_m2": 1.1, "ionisation_energy_eV": 2.91, "electron_affinity_eV": 0.3, "ionisation_energy_hse06_eV": 3.18, "electron_affinity_hse06_eV": 0.07, "gap_at_face_eV": 1.7, "empty_surface_states_below_conduction_bottom_eV": 0.91, "tensile_surface_stress_averaged_over_directions_N_per_m": -0.5, "outer_atoms_move_out_from_slab_middle_A": {"Sr": -0.52}}, "ground_state": {"method": "r²SCAN+rVV10", "program": "dft", "energy_above_hull_meV_per_atom": 5, "magnetic_order": "none"}, "notes_on_the_results": {"notes": ["The lowest of the face's empty states lies only 1.21 eV under the vacuum level, and so may reach well outside the face.", "Another cut of this face gives 1.16 J/m²."]}, "run_times": {"this_property": ["The learned potential PET-OMat, first guess at the structure, which DFT may not use (6 atoms): 9 s on 4 vCPUs (AMD EPYC).", "The learned potential PET-OMat, screening and relaxations of candidate slabs, 3 runs (at most 128 atoms): from 34 s (1 face) to 96 s (14 faces) on 16 vCPUs (Intel Xeon), summing to 2.8 min.", "r²SCAN+rVV10 relaxation in a fixed cell, 10 runs (cell with vacuum): from 21 s (24 atoms, 8 k-points, 6 steps) to 60 s (72 atoms, 4 k-points, 4 steps) on 16 vCPUs (AMD EPYC), summing to 6.2 min.", "r²SCAN+rVV10 single point, 12 runs (cell with vacuum): from 12 s (24 atoms, 10 k-points) to 51 s (72 atoms, 6 k-points) on 16 vCPUs (AMD EPYC), summing to 4.9 min.", "r²SCAN+rVV10 single point, 6 runs: from 9 s (6 atoms, 80 k-points) to 22 s (24 atoms, 6 k-points, cell with vacuum) on 4 vCPUs (AMD EPYC), summing to 94 s.", "r²SCAN+rVV10 single point with band energies, 5 runs (cell with vacuum): from 37 s (36 atoms, 10 k-points, bands at 21 k-points) to 90 s (72 atoms, 6 k-points, bands at 17 k-points) on 16 vCPUs (AMD EPYC), summing to 5.0 min.", "r²SCAN+rVV10 single point with band energies, 2 runs (6 atoms, bands at 1 k-point): 5 s (50 k-points) and 6 s (81 k-points) on 4 vCPUs (AMD EPYC).", "HSE06 single point with band energies (6 atoms, 81 k-points, bands at 1 k-point): 8 s on 16 vCPUs (AMD EPYC).", "HSE06 single point, 5 runs (cell with vacuum): from 29 s (30 atoms, 3 k-points) to 2.1 min (48 atoms, 4 k-points) on 16 vCPUs, summing to 6.6 min.", "Together these used 7.0 vCPU-hours.", "These runs were for 5 cuts of its faces together."]}}